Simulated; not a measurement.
{"formula": "YHf2In4", "space_group": "I4/mmm", "property": "electric field gradients and quadrupole couplings", "method": {"name": "r²SCAN", "program": "dft", "known_error": "In our tests on 74 crystals, 83 quadrupole couplings of various elements lay typically 10% from the measured ones, and within 25% four times in five, though small ones can be far off."}, "notes": ["The gradients are for atoms at rest. Vzz is the tensor's principal value of largest size. A coupling is the size of eQVzz/h, for the isotope's tabulated quadrupole moment Q (Stone, IAEA, INDC(NDS)-0833, 2021).", "Spin–orbit coupling is left out, which can move the gradients at and beside Hf and In. In our tests it moved some heavy elements' by next to nothing, and Bi's in Bi₂Se₃ by over half."], "caution": "Some of these results are doubtful; see the notes after them.", "values": {"sites": {"Y": {"Vzz_1e21_V_per_m2": 8.04, "asymmetry": 0.0}, "Hf": {"Vzz_1e21_V_per_m2": -19.0, "asymmetry": 0.0, "isotope": "177Hf", "quadrupole_coupling_size_MHz": 1549, "highest_NQR_line_MHz": 332}, "In": {"Vzz_1e21_V_per_m2": -13.1, "asymmetry": 0.02, "Vzz_axis": "at right angles to c", "isotope": "115In", "quadrupole_coupling_size_MHz": 244, "highest_NQR_line_MHz": 40.6}}}, "structure": {"cell": {"a": 7.426, "c": 5.962}, "sites": [["Y", "2a", 0, 0, 0], ["Hf", "4d", 0, 0.5, 0.25], ["In", "8h", 0.2977, 0.2977, 0]], "relaxed_in": "r²SCAN", "starting_structure": "a calculated one, made by putting other elements into a structure from the Materials Project or the Crystallography Open Database and relaxing it with the learned potential PET-OMat"}, "ground_state": {"method": "r²SCAN", "program": "dft", "energy_above_hull_meV_per_atom": 20, "magnetic_order": "none"}, "notes_on_the_results": {"notes": ["Among the atoms of In, Vzz lies along 2 different directions.", "By Löwdin's projections, In's p orbital along the axis of Vzz holds 0.88 electrons, and the two across it 0.73 each on average. These counts move charge from anions to cations, so they compare only between sites with like neighbours, and to about 0.03 electron. In our tests an imbalance of under 0.2 electron followed the gradient poorly.", "At Y and Hf, a coarser mesh of k-points may change the gradient by up to a quarter, or by 0.04 × 10²¹ V/m² where it is small."]}, "run_times": {"this_property": ["r²SCAN single point with electric field gradients (7 atoms, 14×14×14 k-mesh): 15 s on 16 vCPUs (AMD EPYC).", "r²SCAN single point with electric field gradients (7 atoms, 11×11×11 k-mesh): 28 s on 4 vCPUs (AMD EPYC).", "r²SCAN single point (7 atoms, 9×9×9 k-mesh): 25 s on 4 vCPUs (AMD EPYC).", "Together these used 7.5 vCPU-minutes."]}}